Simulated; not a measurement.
{"formula": "VRhGa", "space_group": "P6_3/mmc", "property": "orbital make-up of the electronic states", "method": {"name": "r²SCAN, with Löwdin's projections of the states", "program": "our DFT code", "known_error": "In our tests on 61 crystals, our DFT code and VASP agreed within 0.05 eV on a centre and 1 point on a share nine times in ten, but another choice of orbitals often changes a share by 10 to 60% of itself, and typically moves a centre by 0.1 eV, or by 0.3 for an early metal's d and 0.7 for a metal's p."}, "notes": ["Our DFT code projects the states on free atoms' orbitals, made orthogonal by Löwdin's method, and our own script averages over energy, so counts and shares are approximate.", "A shell's centre is the mean energy of the middle 80% of its filled states, over all its element's atoms, and its marks are the means around their 10% and 90% points. Its count includes its share of the bonds, so a formally empty shell has one too.", "Energies are from the Fermi level, and states are counted down to −12 eV, or −17 for V 3d, Ga 4s and Ga 4p. A shell may have gaps between its marks, so its centre is a mean and needn't be a level. Weight in a distant band can pull a mark far out, and the centre too.", "Densities of states are of both spins, and are converged to about 5%, except beside narrow peaks and in dips. Those at the Fermi level are averaged over about 0.1 eV, so beside a steep edge they take in its tail.", "The rest of the states lies in shells that aren't named, such as most elements' outer s, or in no orbital, as between the atoms. Most metals' empty p shells aren't projected on, so their neighbours' counts and shares take in part of that weight."], "caution": "The crystal's structure or ground state is in some doubt; see the notes after the results.", "values": {"filled_shells": {"V 3d": {"electrons_per_atom": 3.9, "centre_eV": -1.76, "lower_mark_eV": -4.5, "upper_mark_eV": -0.4}, "Rh 4d": {"electrons_per_atom": 8.4, "centre_eV": -3.06, "lower_mark_eV": -5.0, "upper_mark_eV": -1.2}, "Ga 4s": {"electrons_per_atom": 1.1, "centre_eV": -7.67, "lower_mark_eV": -9.1, "upper_mark_eV": -4.0}, "Ga 4p": {"electrons_per_atom": 2.3, "centre_eV": -3.66, "lower_mark_eV": -6.4, "upper_mark_eV": -1.0}}, "states_at_the_fermi_level_per_eV_per_atom": 0.58, "mean_states_per_eV_per_atom_in_ranges_from_the_fermi_level": {"−1.5 to 0 eV": 0.83, "−0.3 to 0 eV": 0.56, "0 to 0.3 eV": 0.66, "0 to 1.5 eV": 0.74}, "shares_at_the_fermi_level_percent": {"V 3d": 68, "Rh 4d": 23, "Ga 4p": 6, "Ga 4s": 1, "the rest": 2}, "states_at_the_fermi_level_per_eV_per_atom_of_its_element": {"V 3d": 1.17, "Rh 4d": 0.4, "Ga 4s": 0.012, "Ga 4p": 0.1}}, "structure": {"cell": {"a": 4.344, "c": 5.065}, "sites": [["V", "2a", 0, 0, 0], ["Rh", "2c", "1/3", "2/3", 0.25], ["Ga", "2d", "1/3", "2/3", 0.75]], "relaxed_in": "r²SCAN", "starting_structure": "a calculated one from the Alexandria database"}, "ground_state": {"method": "r²SCAN", "program": "our DFT code", "energy_above_hull_meV_per_atom": 4, "magnetic_order": "antiferromagnetic"}, "notes_on_the_results": {"notes": ["Within 1.5 eV of the Fermi level the density of states, per eV and atom and averaged over about 0.1 eV, is highest (1.04) at the lower end of that range. Within 1.5 eV of the Fermi level it is lowest (0.52) at +0.65 eV.", "The remaining notes are on the crystal's structure and ground state.", "Only some starts reach its moments, and DFT often gives such a metal moments that the real one lacks, so this one's may not be real."]}, "run_times": {"this_property": ["Our DFT code, r²SCAN single point with density of states (6 atoms, 700 k-points, 4,212-point k-mesh for the density of states, spin-polarised): 28 s on 16 vCPUs (AMD EPYC)."]}}